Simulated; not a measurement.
{"formula": "TlFeCl4", "space_group": "P2_1/m", "property": "magnetic ordering temperature, exchange couplings and magnons", "method": {"name": "r²SCAN+U+rVV10 (U = 2.5 eV on Fe) fit to collinear orders' energies, with a classical Monte Carlo", "program": "The DFT code and UppASD 6.0.2", "known_error": "On oxides and fluorides with a U it was mostly too low, and came within a quarter of the measured ordering temperature for 7 of 9 in our first test but only 1 of 11 in a second, where it gave 0.1 to 2 times the measured one, and it was far too high for a ferromagnetic iodide."}, "notes": ["These values belong to the calculated collinear order, which may well not be the real one, and another order would have others.", "The couplings are from the energies of collinear orders, with the relaxed crystal held. 21 runs were made, in cells of up to 24 atoms. The k-meshes have 16 to 36 points.", "The model leaves out anisotropy, which can hold a collinear order against a small gain.", "The Curie–Weiss temperature is much rougher than an ordering temperature, and can have the wrong sign where couplings compete.", "A coupling's neighbours are the number of such pairs that an atom of its first site has, on average.", "With the same couplings, quantum spins S would have mean-field and Curie–Weiss temperatures (S + 1)/S times as large as these classical ones.", "With a U the couplings and magnons may still be too strong. Classical spins order too low, which can hide that in the temperature.", "The values leave out spin–orbit coupling.", "The remaining notes are on the crystal's structure and ground state.", "In our tests on five chlorides and bromides, the gap in r²SCAN with a U was up to 1.5 eV too narrow.", "r²SCAN+U+rVV10 can choose the wrong magnetic order, or give one to a crystal that really has none."], "caution": "Some of these results are doubtful; see the notes after them.", "values": {"neel_temperature_K": null, "mean_field_temperature_K": null, "curie_weiss_temperature_K": -19, "model_keeps_the_order": false, "magnon_bandwidth_meV": null, "mean_spins_with_what_they_induce_μB": {"Fe": 5.0}, "chief_couplings": [{"pair": "Fe–Fe", "distance_Å": 5.36, "neighbours": 2, "spins": "half opposed", "J_meV": -0.26}, {"pair": "Fe–Fe", "distance_Å": 6.09, "neighbours": 2, "spins": "half opposed", "J_meV": -0.64}, {"pair": "Fe–Fe", "distance_Å": 6.28, "neighbours": 2, "spins": "parallel", "J_meV": 0.07}, {"pair": "Fe–Fe", "distance_Å": 6.28, "neighbours": 2, "spins": "opposed", "J_meV": 0.01}, {"pair": "Fe–Fe", "distance_Å": 7.61, "neighbours": 2, "spins": "half opposed", "J_meV": -0.27}, {"pair": "Fe–Fe", "distance_Å": 7.85, "neighbours": 2, "spins": "half opposed", "J_meV": -0.35}, {"pair": "Fe–Fe", "distance_Å": 8.18, "neighbours": 2, "spins": "opposed", "J_meV": -0.62}, {"pair": "Fe–Fe", "distance_Å": 9.33, "neighbours": 2, "spins": "opposed", "J_meV": -0.36}]}, "structure": {"cell": {"a": 6.271, "b": 9.333, "c": 6.286, "beta": 98.76}, "sites": [["Tl", "2e", 0.0745, 0.25, 0.2019], ["Fe", "2e", 0.573, 0.25, 0.7078], ["Cl", "2e", 0.2225, 0.25, 0.7245], ["Cl", "2e", 0.605, 0.25, 0.3631], ["Cl", "4f", 0.2663, 0.5617, 0.1263]], "relaxed_in": "r²SCAN+U+rVV10 (U = 2.5 eV on Fe)", "starting_structure": "a calculated one from the Alexandria database"}, "ground_state": {"method": "r²SCAN+U+rVV10", "program": "dft", "energy_above_hull_meV_per_atom": 16, "magnetic_order": "antiferromagnetic"}, "notes_on_the_results": {"notes": ["They are fitted to E = −Σ J e·e over pairs of unit vectors, so a positive J favours parallel spins. There are 8 couplings, out to 9.3 Å, which take in those of longer bonds. The fit has no separate term for one bond within that reach, at 8.63 Å, so its coupling is either missing or taken in by others. The fit misses the energies by 0.01 meV per spin, where those energies span 3.5 meV per spin.", "All of one atom's couplings add up to: Fe +2.08 meV. In such a sum each counts as positive where it favours this order. In the model, parallel spins lie 3.5 meV per spin above this order, with the structure held.", "Cooled in UppASD, the model ends in a spiral or canted state, 0.33 meV per spin below this order. That gain is 24.0% of the cooled state's energy. In that state the Fe–Fe pairs at 6.09 Å that are parallel in this order have a mean cosine of −0.79, and the Fe–Fe pairs at 9.33 Å that are opposed in this order have a mean cosine of +0.12.", "In a classical Monte Carlo (UppASD) the cooled state orders at 5.7 K, against 10 K in mean field. Since that state isn't the collinear order that was calculated, neither of its temperatures is given as a value.", "The remaining notes are on the crystal's structure and ground state.", "The crystal lies 16 meV per atom above another structure of this formula, one built by analogy with a form of TlFeBr₄, in space group Pnna."]}, "run_times": {"this_property": ["r²SCAN+U+rVV10 single point, 19 runs (24 atoms, 16 k-points, spin-polarised): 10 to 22 s each on 16 vCPUs, summing to 5.0 min.", "r²SCAN+U+rVV10 single point, 2 runs (12 atoms, 36 k-points, spin-polarised): 33 to 46 s each on 4 vCPUs (Intel Xeon).", "UppASD, classical Heisenberg Monte Carlo temperature scan with the model's ground state (4 spins and 32 couplings per cell, supercells of some thousands of spins): 37 s on 16 vCPUs (Intel Xeon).", "Together these used 96 vCPU-minutes."]}}